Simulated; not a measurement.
{"step": "Cu(P(CH3)3)(Cp)* → Cu(Cp)* + P(CH3)3*", "covered_by": "CH3*, 12 in the cell, or 6.6 a nm²", "abbreviations": {"Cp": "cyclopentadienyl, C5H5"}, "face": "θ-CuAl₂(001)", "about": "Part of a network of reactions for the thermal atomic layer deposition of CuAl2 on itself. The slab was cut from the crystal at rev-vdW-DF2's lattice (a = 6.044, c = 4.870 Å), and is 7.1 Å thick, with its lowest 55% of atoms held and Al outermost. In rev-vdW-DF2 it had the lowest surface energy of 29 endings of 9 low-index faces that aren't polar, each in its smallest cell, at chemical potentials midway between those of the film's equilibria with its two neighbouring solids. In rev-vdW-DF2's tests of this slab with Cl, CO and an adatom, a finer k-mesh than the energies' moved an energy of adsorption by up to 0.07 eV (5.8%), a wider cell (where the site was the same) by 0.02 eV (1.8%), and more held layers by 0.10 eV (8.0%), where the percentages are of those energies' mean size. The film is taken to be this form of the crystal, though it may grow in another, or be amorphous.", "method": "Plane-wave PAW DFT in our DFT code. rev-vdW-DF2 made the structures and vibrations, from starts that learned potentials proposed, and r²SCAN+rVV10, optB88-vdW and RPBE are single points on those structures. optB88-vdW is close kin to rev-vdW-DF2, so their agreement shows little. RPBE has no dispersion, so it binds large fragments too weakly, to the slab and to each other. A star marks what is adsorbed. Energies are electronic, with no zero-point energy unless they say so. PET-MAD ran with D3 dispersion. The slab is Al80Cu30, with its lowest 60 atoms held, in a cell of 1.83 nm² by 27.5 Å, with a dipole correction. Its k-mesh is 2×2 shifted for structures and 3×3 for energies, which are extrapolated from a Gaussian smearing of 0.2 eV. Each energy had a search for lower electronic states. rev-vdW-DF2's also tested for a magnet, and the other methods have spin only where it found one. In a bond or a structure the slab's atoms are marked (s) and the layer's (l), and z is from the slab's highest atom under the layer alone. Atoms count as bonded within 1.22 times the sum of their covalent radii plus 0.1 Å, and hollows of different stacking aren't told apart. Wavenumbers are with the slab held still, so by the reduced mass the stretch of a bond to one of its atoms is too low, by up to about half where that atom is much the lighter. The layer is held still too, so the stretch of a heavy atom's bond to one of its light atoms can be several times too low. The layer's copies are spectators, and whatever the equation names is added to them. Every structure has that same count, which stay whole on the slab but are arranged anew, and its energy is taken against the layer alone, as its own search arranged it, which needn't be the lowest way. What is added can squeeze the spectators into the rest of a small cell, which can cost more than on a wide face at this coverage. Only a metal atom that is added, bare or in a complex, may bond to spectators, and not if one of its ligands is their like. Any other bond to one counts as another species, and so as another step. Whether such a layer would form, or last at a process's temperature, isn't tested here. Each reactant and product is at its lowest found, in a cell of its own with the whole layer. But Cu(P(CH3)3)(Cp)* was sought by landing the free molecule, so a lower form may lie behind a barrier. A path may pass through such a form, and the values still count from the given one.", "the_layer_alone_in_rev-vdW-DF2": {"copies_by_their_bonds": {"C to 1 Al": 12}, "it_rebuilds_the_face": "It moves atoms of the slab by up to about 1.0 Å."}, "search": "The learned potential PET-MAD began 18 scans and 40 guesses with the bonds half made, tried tops in 80 further arrangements of the spectators, and refined the lowest. DFT tried 2 of its lowest paths, and a lower one may exist. Moves between sites, of the spectators too, are taken to be faster than the step.", "known_errors": ["Against 15 barriers of small molecules on Ru, Rh, Ir and NiAl, derived from measurements (three are those of functionals that match molecular beams, one of them RPBE), the mean absolute error was 0.41 eV (46% of the mean size) in rev-vdW-DF2, 0.50 (55%) in r²SCAN+rVV10, 0.35 (39%) in optB88-vdW and 0.16 (18%) in RPBE. On average rev-vdW-DF2 put the 7 from the gas 0.56 eV (77%) too low, the 5 splittings on the surface 0.29 eV (31%) too low and the 3 recombinations 0.28 eV (22%) too high. In rev-vdW-DF2, 29 differences between them of over 0.2 eV (0.87 on average) were 58% off, and 86% had the right sign. So rev-vdW-DF2 missed our pass mark (0.2 eV and 25%, with differences under 50% off and 85% right in sign). RPBE met it. Trends between faces are barely tested. No measured case had a halogen, a precursor or a large ligand, or was on Mo or a silicide.", "In all 26 whole reactions that were checked against tabulated enthalpies (of metal halides, carbonyls and RuO₄), all four methods put the way from the gaseous precursor to the film too far uphill, by a mean 1.6 to 1.9 eV a molecule (47% to 57% of the mean size). Their spread doesn't show this error, and how it's shared among the steps is unknown.", "That check is of clean faces. Among spectators only two values were checked, water's binding among O on Ru and CO's barrier to burning among O on Rh (with 0.44 of a layer, against the measured 0.5), and the mean absolute error was 0.18 eV (20% of the mean size) in rev-vdW-DF2, 0.33 (37%) in r²SCAN+rVV10, 0.18 (21%) in optB88-vdW and 0.27 (30%) in RPBE. These are too few for a pass.", "A lower arrangement may exist. A fragment that is no step's reactant has seldom had such a start.", "Of 161 random states and tops on covered faces, a search twice as long from another seed found one lower by over 0.1 eV for 29 (18%), by 1.12 eV at most, and only a higher one for 25. It found one for 1 of the 2 that had none.", "In 14 random cases with no spin in the narrower cells, VASP's r²SCAN+rVV10 gave the saddles' heights over their two ends within 0.008 eV of this program's on average (1.0% of their mean size), and 0.04 eV at worst."], "outcome": "The top is a saddle that was converged on DFT's forces, with a negative curvature along its mode. DFT relaxations from its two sides gave the structures before and after it. Those could stop at 0.05 eV/Å, so either may be a shelf and no true minimum.", "top_above_the_reactants_eV": {"covered": {"rev-vdW-DF2": 0.78, "r²SCAN+rVV10": 0.79, "optB88-vdW": 0.81, "RPBE": 2.49, "range": "1.71 eV, 140% of their mean size (0.03 eV without RPBE)"}, "clean": {"rev-vdW-DF2": 0.35, "r²SCAN+rVV10": 0.39, "optB88-vdW": 0.36, "RPBE": 0.41}}, "top_above_the_free_molecule_eV": {"covered": {"rev-vdW-DF2": 0.17, "r²SCAN+rVV10": 0.32, "optB88-vdW": -0.07, "RPBE": 2.79, "range": "2.86 eV, 341% of their mean size (0.39 eV without RPBE)", "signs": "differ"}, "clean": {"rev-vdW-DF2": -1.41, "r²SCAN+rVV10": -1.39, "optB88-vdW": -1.58, "RPBE": -0.05}}, "rise_of_the_top_from_the_clean_face_eV": {"rev-vdW-DF2": 1.58, "r²SCAN+rVV10": 1.71, "optB88-vdW": 1.51, "RPBE": 2.84, "range": "1.33 eV, 70% of their mean size (0.20 eV without RPBE)", "signs": "agree"}, "entrance": "PET-MAD pressed the molecule through the layer onto the slab and lifted it off in several ways, and DFT relaxed only the highest point of the lowest one or two, with the height of its centre held and springs that keep its bonds from stretching far, which can raise it. A point whose layer then moved by over 0.8 Å is passed over, so the easiest way in may be lower. It lay 4.5 Å from the slab, and at -0.37 eV against the free molecule in rev-vdW-DF2. So no clear barrier over the gas was seen, but the potential may hide one further in. The layer moved by up to 0.4 Å in that relaxation, so a point further in may lie higher.", "rates": {"about": "By transition-state theory, at kT/h over the highest in free energy of the top and the two sides, with no tunnelling, diffusion or count of equivalent paths. Where two fragments meet, a constant is per site, and is to be multiplied by both coverages. The adsorbate's atoms vibrate harmonically on a rigid slab, with imaginary modes and those under 50 cm⁻¹ raised to that, which understates the entropy of what is loosely bound. They leave out the layer's own vibrations and the entropy of its arrangements. The products apart have no energy here, so no rise to them is counted.", "°C": [200, 300, 400], "forward": {"rev-vdW-DF2_zero_point_change_to_the_top_eV": -0.02, "rev-vdW-DF2_prefactor_over_the_top_at_300_°C_per_s": "3.9e+11", "log10_rate_constant_per_s": {"rev-vdW-DF2": [3.5, 4.9, 5.9], "r²SCAN+rVV10": [3.4, 4.9, 5.9], "optB88-vdW": [3.2, 4.6, 5.7], "RPBE": [-14.7, -10.1, -6.9], "range": [18.2, 15.0, 12.8], "range_without_RPBE": [0.3, 0.3, 0.2]}}, "from_the_gas": {"about": "Of an ideal gas that is trapped at every collision, and then either leaves or takes this step, on 15 sites a nm². It assumes a free way to where the path begins, which may be a ready hole in the layer, so the real chance may be orders of magnitude lower.", "collisions_per_site_and_s_at_10_Pa": [5600.0, 5100.0, 4700.0], "log10_chance_per_collision_if_the_way_in_is_free": {"rev-vdW-DF2": [-8.0, -7.5, -7.2], "r²SCAN+rVV10": [-9.6, -8.9, -8.3], "optB88-vdW": [-5.5, -5.4, -5.4], "RPBE": [-35.9, -30.6, -26.8], "range": [30.4, 25.2, 21.4], "range_without_RPBE": [4.1, 3.5, 2.9]}}}, "in_rev-vdW-DF2": {"apart": {"Cu(P(CH3)3)(Cp)*": "it lies clear of the slab"}, "along_the_path": {"before": {"eV_against_the_top_on_the_structures_mesh": -0.6, "parting_Cu1–P6_Å": 2.3, "bonded": "Cu to 2 Al"}, "top": {"eV_against_the_top_on_the_structures_mesh": 0.0, "parting_Cu1–P6_Å": 2.79, "bonded": "Cu to 3 Al; P to 1 Al"}, "after": {"eV_against_the_top_on_the_structures_mesh": -0.1, "parting_Cu1–P6_Å": 3.25, "bonded": "Cu to 3 Al; P to 1 Al"}}, "at_the_top": {"bonds_to_the_slab_Å": {"Cu1–Al(s)": [2.42, 2.44, 2.76], "P6–Al(s)": [2.93]}, "own_bonds_Å": {"Cu1–P6": 2.79, "C2–P6": 1.83, "P6–C7": 1.84, "P6–C11": 1.84, "Cu1–C15": 2.35, "Cu1–C17": 2.07, "C15–C17": 1.45, "C17–C19": 1.44, "C19–C21": 1.39, "C15–C23": 1.4, "C21–C23": 1.42}, "bader_charge_e": -0.89, "bader_charges_e": {"Cu1": -0.54, "C2": -0.56, "P6": 1.38, "C7": -0.51, "C11": -0.52, "C15": -0.12, "C17": -0.2, "C19": -0.07, "C21": -0.06, "C23": -0.06}, "work_function_eV": {"the_layer_alone": 4.49, "with_it": 4.32}, "wavenumbers_cm-1": "57i 51 53 64 76 88 91 101 116 120 131 134 164 174 182 194 218 263 275 308 327 584 613 646 701 709 717 729 750 779 810 815 816 828 831 876 927 930 934 980 1001 1044 1054 1109 1233 1249 1263 1281 1307 1345 1381 1384 1392 1401 1401 1404 1417 1453 2916 2919 2949 2999 3007 3017 3025 3037 3073 3076 3100 3110 3119 3128", "to_the_nearest_spectators_Å": ["H18–H(l) 1.94", "H5–H(l) 1.98", "H18–H(l) 2.05"], "structure_Å": "Cu1 0.00 0.00 1.37; C2 1.03 2.35 3.14; H3 0.17 1.87 3.61; H4 1.50 3.06 3.84; H5 0.68 2.90 2.26; P6 2.25 1.10 2.59; C7 2.70 0.22 4.14; H8 1.93 -0.51 4.40; H9 3.66 -0.29 4.00; H10 2.79 0.96 4.95; C11 3.73 2.17 2.43; H12 3.97 2.62 3.40; H13 3.54 2.97 1.69; H14 4.60 1.58 2.09; C15 -1.86 0.04 2.79; H16 -2.59 0.30 2.02; C17 -1.00 -1.13 2.77; H18 -1.21 -2.02 2.18; C19 -0.41 -1.22 4.08; H20 0.25 -2.03 4.42; C21 -0.87 -0.15 4.84; H22 -0.59 0.07 5.87; C23 -1.76 0.63 4.05; H24 -2.27 1.54 4.37; Al(s) -0.87 1.21 -0.57; Al(s) 1.81 0.34 -0.21; Al(s) -0.70 -1.93 -0.47; H(l) -1.49 -3.93 2.39; H(l) 0.20 4.83 2.24; H(l) -3.18 -2.57 2.19"}}, "notes": ["Cu(P(CH3)3)(Cp)* is bound differently on the clean face (Cu to 3 Al; C to 1 Al), so the two faces' values are of unlike states.", "In RPBE the reactant lies above the free molecule at this structure, so barriers and rates from that state mean little there."], "doubts": ["Some of these results are doubtful; see the notes after them."], "notes_on_the_results": {"doubts": ["Cu(P(CH3)3)(Cp)*, with the layer, moves an atom of the slab by about 0.94 Å, so it doesn't simply lie on the face as that was cut.", "The top, with the layer, moves an atom of the slab by about 0.8 Å, so it doesn't simply lie on the face as that was cut."]}, "run_times": ["a search for a fragment's layers with the learned potential PET-MAD (210 atoms): 7,570 s on 16 vCPUs (AMD EPYC).", "anneals by molecular dynamics, and relaxations with a learned potential, and not DFT (158 atoms): 122 s on one shared H100.", "relaxations with a learned potential, and not DFT (158 atoms): 2 s on one shared H100.", "rev-vdW-DF2 relaxation of a slab in our DFT code, 5 runs (158 atoms): 100 to 373 s each on 16 vCPUs (AMD EPYC, Intel Xeon).", "rev-vdW-DF2 single point on a slab in our DFT code, with a search for lower electronic states, 4 runs (158 to 182 atoms): 170 to 859 s each on 16 vCPUs (AMD EPYC, Intel Xeon).", "a search for a fragment's poses with the learned potential PET-MAD (134 atoms): 1,659 s on 16 vCPUs (Intel Xeon).", "a search for a step's saddles with the learned potential PET-MAD, 2 runs (134 to 182 atoms): 1,546 to 4,371 s each on 16 vCPUs (AMD EPYC, Intel Xeon).", "a search for a fragment's poses among spectators with the learned potential PET-MAD (182 atoms): 5,934 s on 16 vCPUs (Intel Xeon).", "rev-vdW-DF2 search for a saddle and its ends in our DFT code, with the learned potential PET-MAD choosing the steps (182 atoms): 1,198 s on 16 vCPUs (AMD EPYC).", "r²SCAN+rVV10 single point on a slab in our DFT code, with a search for lower electronic states, 2 runs (158 to 182 atoms): 196 to 214 s each on 16 vCPUs (AMD EPYC).", "optB88-vdW single point on a slab in our DFT code, with a search for lower electronic states, 2 runs (158 to 182 atoms): 72 to 131 s each on 16 vCPUs (AMD EPYC, Intel Xeon).", "RPBE single point on a slab in our DFT code, with a search for lower electronic states, 2 runs (158 to 182 atoms): 68 to 103 s each on 16 vCPUs (AMD EPYC, Intel Xeon).", "rev-vdW-DF2 force constants of an adsorbate by finite differences in our DFT code, 4 runs (182 atoms): 900 to 3,581 s each on 16 vCPUs (AMD EPYC, Intel Xeon)."]}